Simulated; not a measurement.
{"material": "amorphous SmYO₃ on GaN", "family": "amorphous insulators on GaN and silicon carbide", "design": {"channel": "GaN", "host": "Sm", "guest": "Y", "share": 0.5, "nitrogen": 0}, "what": "one cell of amorphous SmYO₃", "formula": "Sm19Y19O57", "method": "Quenched from the melt with the learned potential PET-MAD, which also gave the vibrations, and relaxed with its cell in r²SCAN (our DFT code). The gap with vibrations is from one snapshot, so its difference from the gap at rest is noisy. A gap is at Γ. It passes over one filled level for every 20 anions, and up to as many empty ones that are spread over fewer than ten atoms. The optical permittivity is from r²SCAN in VASP.", "check_against_measurements": {"summary": "Barriers for holes were compared with 18 photoemission values from three groups, mostly of simple oxides on GaN. A change of insulator within one group's values was 0.63 eV off, against 1.03 eV for predicting no change, but among the metal oxides alone it was hardly better than predicting no change. Barriers for electrons failed the same check (1.6 eV off, no better than no change), and oxynitrides, the interface's own dipole and the other properties are unchecked.", "properties": {"barrier for holes": {"bar": "missed, with an error in a change of 0.63 eV, where 0.5 was allowed and predicting no change gives 1.03", "least_change_taken_as_resolved": "0.65 eV"}}, "failed": {"barrier for electrons": "an error in a change of 1.63 eV, against a bar of 0.50 and 1.60 for predicting no change"}}, "known_limit": "Against 12 measured cases on GaN and SiC, ten of this method's conduction edges were within about 0.8 eV, as often high as low. MgO's was about 3 eV too low, and that of an oxide of Al and Ti 1.5 eV too high. So a change in the barrier for electrons between insulators was no better than predicting none. Where our DFT code holds a lanthanide's 4f shell in the core, it uses pslibrary's PAW files with an added f projector. That projector was set by agreement with VASP, so a repeat in VASP isn't wholly independent.", "caveats": ["The learned potential treated Sm as Y. DFT has Sm with its 4f shell in the core, so the edges leave out any 4f levels.", "By our own rule, a cell is partly crystallised if its cations' strongest Bragg peak is over half a perfect crystal's. Glassy ones have 0.15 to 0.4 of it, and some lie between.", "The hybrid's gaps of these glasses can miss those of real films by about 2 eV either way. Silica's is 9.9 eV against a measured 8.9 (Afanas'ev and Stesmans, 2000), and MgO's barriers on GaN are 2.3 eV for holes and 0.1 for electrons, against a measured 1.2 and 2.8 (Supardan and colleagues, 2019)."], "quench_ps": 13.8, "partly_crystallised": false, "density_g_cm3": 5.903, "optical_permittivity_zz": 3.81, "gap_ev": {"r2scan": 3.824, "hse06": 4.799, "dielectric_dependent_pbe0": 5.644, "dielectric_dependent_pbe0_with_vibrations": 5.224}, "cations": {"Sm": {"anions_around": 6.211, "median_bond_angstrom": 2.35}, "Y": {"anions_around": 6.316, "median_bond_angstrom": 2.282}}, "largest_force_left_ev_angstrom": 0.165, "structure_from_learned_potential": {"lattice_angstrom": [[11.46, 0.0, 0.0], [0.0, 11.46, 0.0], [0.0, 0.0, 11.46]], "sites_fractional": [["O", 0.0105, 0.8354, 0.0205], ["Sm", 0.8892, 0.9271, 0.5333], ["Y", 0.9234, 0.1538, 0.0397], ["O", 0.5486, 0.9497, 0.632], ["Y", 0.1855, 0.1825, 0.8881], ["Y", 0.6532, 0.897, 0.7846], ["O", 0.8705, 0.2973, 0.1606], ["O", 0.4393, 0.2926, 0.2836], ["Sm", 0.1498, 0.925, 0.1253], ["O", 0.3063, 0.9167, 0.5331], ["Sm", 0.6387, 0.1278, 0.9999], ["Y", 0.6121, 0.6684, 0.0559], ["Y", 0.1047, 0.145, 0.3171], ["O", 0.7581, 0.0293, 0.6472], ["O", 0.9787, 0.0669, 0.444], ["Sm", 0.2442, 0.4693, 0.6833], ["O", 0.35, 0.8591, 0.7767], ["Sm", 0.0309, 0.6877, 0.3589], ["Y", 0.9856, 0.3932, 0.8126], ["O", 0.9261, 0.4985, 0.9741], ["O", 0.1765, 0.2954, 0.2201], ["O", 0.4425, 0.5759, 0.0748], ["O", 0.5847, 0.7131, 0.7096], ["O", 0.4571, 0.7541, 0.3939], ["Sm", 0.2898, 0.6479, 0.1694], ["O", 0.7882, 0.2462, 0.9164], ["Y", 0.898, 0.4203, 0.5162], ["Y", 0.0798, 0.1713, 0.6046], ["Sm", 0.3487, 0.1847, 0.1481], ["O", 0.4886, 0.1864, 0.6036], ["O", 0.7519, 0.0541, 0.1478], ["Y", 0.0419, 0.6505, 0.9445], ["O", 0.8633, 0.6065, 0.4612], ["Sm", 0.4225, 0.5588, 0.4495], ["Sm", 0.425, 0.6765, 0.8102], ["O", 0.3548, 0.6404, 0.6226], ["Sm", 0.4544, 0.8011, 0.5759], ["O", 0.5365, 0.7919, 0.9297], ["O", 0.2216, 0.0784, 0.7189], ["Sm", 0.629, 0.0876, 0.5166], ["O", 0.5954, 0.3073, 0.0729], ["O", 0.2516, 0.0464, 0.2538], ["O", 0.3333, 0.8301, 0.1188], ["O", 0.2495, 0.04, 0.005], ["Y", 0.9893, 0.6533, 0.6484], ["Y", 0.1737, 0.8913, 0.6677], ["O", 0.6616, 0.7934, 0.1959], ["O", 0.2047, 0.205, 0.4673], ["O", 0.7065, 0.5276, 0.1765], ["O", 0.777, 0.9964, 0.905], ["O", 0.3727, 0.4953, 0.8214], ["Y", 0.8473, 0.1368, 0.7675], ["O", 0.002, 0.0828, 0.8817], ["Y", 0.9425, 0.8967, 0.8435], ["Sm", 0.4572, 0.4197, 0.97], ["O", 0.076, 0.5008, 0.5453], ["O", 0.0419, 0.7948, 0.5298], ["O", 0.0508, 0.2891, 0.9753], ["O", 0.9196, 0.276, 0.6614], ["O", 0.1724, 0.7934, 0.2761], ["O", 0.9835, 0.2944, 0.4047], ["O", 0.0759, 0.7746, 0.7867], ["O", 0.9978, 0.9984, 0.6735], ["Sm", 0.7386, 0.6291, 0.7938], ["Y", 0.1657, 0.4118, 0.3904], ["O", 0.148, 0.3083, 0.7377], ["Sm", 0.328, 0.8969, 0.3466], ["Sm", 0.411, 0.0545, 0.7105], ["Sm", 0.607, 0.9686, 0.2538], ["O", 0.8879, 0.7566, 0.2612], ["Sm", 0.7627, 0.4094, 0.0296], ["O", 0.3384, 0.2703, 0.9804], ["O", 0.2858, 0.5511, 0.3286], ["O", 0.0436, 0.5156, 0.2857], ["Y", 0.408, 0.9304, 0.9781], ["O", 0.7462, 0.9901, 0.3935], ["O", 0.4975, 0.0493, 0.1105], ["Y", 0.6116, 0.3667, 0.2725], ["O", 0.1577, 0.5715, 0.061], ["O", 0.6348, 0.5213, 0.92], ["O", 0.999, 0.0466, 0.1811], ["Y", 0.8433, 0.153, 0.3187], ["O", 0.6976, 0.2424, 0.3941], ["O", 0.3299, 0.4038, 0.5182], ["Sm", 0.0495, 0.4152, 0.1262], ["O", 0.8334, 0.7889, 0.7132], ["O", 0.7877, 0.7373, 0.9587], ["Sm", 0.838, 0.8574, 0.1138], ["O", 0.5302, 0.0443, 0.8617], ["O", 0.093, 0.5472, 0.7866], ["Y", 0.3878, 0.2271, 0.4538], ["O", 0.8604, 0.5144, 0.7051], ["O", 0.4844, 0.0359, 0.384], ["Y", 0.7316, 0.6458, 0.3256], ["O", 0.599, 0.5137, 0.3935]]}, "structure_after_r2scan": {"lattice_angstrom": [[11.751, 0.296, -0.48], [0.296, 11.535, -0.309], [-0.48, -0.309, 11.362]], "sites_fractional": [["O", 0.0053, 0.8208, 0.0215], ["Sm", 0.8811, 0.9335, 0.5343], ["Y", 0.902, 0.1554, 0.0341], ["O", 0.5433, 0.9452, 0.6012], ["Y", 0.1672, 0.1717, 0.8956], ["Y", 0.6702, 0.9125, 0.759], ["O", 0.7769, 0.2436, 0.1581], ["O", 0.4614, 0.3302, 0.3361], ["Sm", 0.1396, 0.954, 0.0977], ["O", 0.3133, 0.8927, 0.554], ["Sm", 0.6306, 0.1179, 0.01], ["Y", 0.6003, 0.6242, 0.0971], ["Y", 0.0843, 0.1638, 0.3299], ["O", 0.736, 0.048, 0.6436], ["O", 0.9589, 0.0792, 0.4434], ["Sm", 0.2576, 0.4724, 0.6783], ["O", 0.366, 0.8185, 0.7717], ["Sm", 0.0908, 0.7229, 0.3669], ["Y", 0.9954, 0.4171, 0.7999], ["O", 0.9224, 0.5451, 0.9371], ["O", 0.1558, 0.3196, 0.2683], ["O", 0.4676, 0.5377, 0.184], ["O", 0.6091, 0.7324, 0.7162], ["O", 0.4488, 0.7956, 0.3415], ["Sm", 0.3238, 0.6923, 0.1753], ["O", 0.7447, 0.2568, 0.9058], ["Y", 0.846, 0.4041, 0.5174], ["Y", 0.067, 0.1717, 0.6067], ["Sm", 0.3753, 0.1561, 0.1495], ["O", 0.4548, 0.1922, 0.5926], ["O", 0.7296, 0.0032, 0.1509], ["Y", 0.1153, 0.6787, 0.9408], ["O", 0.9373, 0.5601, 0.4629], ["Sm", 0.4005, 0.508, 0.4044], ["Sm", 0.4757, 0.6429, 0.8096], ["O", 0.4176, 0.5909, 0.6015], ["Sm", 0.4701, 0.7722, 0.557], ["O", 0.4682, 0.7282, 0.0064], ["O", 0.2149, 0.0608, 0.7367], ["Sm", 0.6095, 0.113, 0.5], ["O", 0.5181, 0.2696, 0.0838], ["O", 0.2305, 0.0792, 0.2406], ["O", 0.2473, 0.8027, 0.0209], ["O", 0.2783, 0.049, 0.9996], ["Y", 0.0023, 0.658, 0.635], ["Y", 0.1853, 0.8788, 0.68], ["O", 0.6974, 0.7477, 0.1998], ["O", 0.2096, 0.1219, 0.4801], ["O", 0.7281, 0.492, 0.1625], ["O", 0.8012, 0.0357, 0.9019], ["O", 0.3841, 0.4837, 0.8394], ["Y", 0.8264, 0.1601, 0.7595], ["O", 0.0394, 0.0562, 0.9474], ["Y", 0.9411, 0.9041, 0.8498], ["Sm", 0.3891, 0.4225, 0.0199], ["O", 0.1526, 0.5954, 0.5474], ["O", 0.0503, 0.8214, 0.5386], ["O", 0.9941, 0.3063, 0.9738], ["O", 0.9091, 0.2865, 0.6716], ["O", 0.1949, 0.8323, 0.2629], ["O", 0.0121, 0.3118, 0.4607], ["O", 0.081, 0.7863, 0.7884], ["O", 0.973, 0.035, 0.6979], ["Sm", 0.7747, 0.647, 0.8073], ["Y", 0.103, 0.4573, 0.4039], ["O", 0.1476, 0.3048, 0.7441], ["Sm", 0.3113, 0.9517, 0.3732], ["Sm", 0.4024, 0.0464, 0.6899], ["Sm", 0.5875, 0.9125, 0.2572], ["O", 0.915, 0.7751, 0.299], ["Sm", 0.7929, 0.4208, 0.9999], ["O", 0.2585, 0.2933, 0.0319], ["O", 0.2431, 0.5844, 0.3136], ["O", 0.0036, 0.5347, 0.2403], ["Y", 0.3964, 0.9002, 0.9543], ["O", 0.721, 0.9816, 0.3944], ["O", 0.4956, 0.0031, 0.1016], ["Y", 0.6385, 0.3585, 0.2657], ["O", 0.2257, 0.5527, 0.0518], ["O", 0.6513, 0.5545, 0.9183], ["O", 0.9745, 0.0678, 0.1899], ["Y", 0.8154, 0.1105, 0.3019], ["O", 0.7197, 0.2422, 0.4104], ["O", 0.2811, 0.3976, 0.4928], ["Sm", 0.1081, 0.4225, 0.1129], ["O", 0.8462, 0.8063, 0.6894], ["O", 0.7779, 0.8088, 0.9198], ["Sm", 0.8409, 0.8431, 0.1183], ["O", 0.5293, 0.0141, 0.8534], ["O", 0.1092, 0.5542, 0.7794], ["Y", 0.3488, 0.2319, 0.4376], ["O", 0.8743, 0.5245, 0.682], ["O", 0.463, 0.0682, 0.3492], ["Y", 0.8307, 0.6015, 0.302], ["O", 0.7128, 0.4884, 0.3964]]}, "run_times": ["r²SCAN and HSE06 on the channel's crystal in our DFT code (4 atoms): 11 s on 16 vCPUs (Intel Xeon).", "melt, quench and vibrations of the glass with PET-MAD, 6 runs (95 atoms): 977 to 1,296 s each on 4 vCPUs (AMD EPYC, Intel Xeon).", "r²SCAN relaxation of the glass in our DFT code, 6 runs (95 atoms): 99 to 874 s each on 16 vCPUs (AMD EPYC, Intel Xeon).", "levels of the glass in our DFT code, once with HSE06 and twice with dielectric-dependent PBE0, 6 runs (95 atoms): 330 to 660 s each on 16 vCPUs (Intel Xeon).", "melt and quench of the insulator on the channel with PET-MAD, 10 runs (277 atoms): 821 to 1,346 s each on 16 vCPUs (AMD EPYC).", "r²SCAN relaxation of the stack in our DFT code, 10 runs (367 atoms): 501 to 1,569 s each on 16 vCPUs (AMD EPYC, Intel Xeon)."]}